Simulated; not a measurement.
{"material": "P4/mmm FePt(101) on Fm-3m Ir(111)", "family": "joints between two conductors", "design": {"substrate": "Ir", "film": "FePt", "fit": 1}, "method": "One abrupt interface between two stoichiometric slabs in vacuum, at 0 K, with the film strained to the substrate. Indices are on the axes of each space group's standard setting. Each crystal was relaxed beforehand in r²SCAN+rVV10 in VASP. The learned potential PET-MAD ranked its faces and endings, and with D3 chose the arrangement, and but for magnetic metals and some other magnets set the film's thinning and inner displacements and each slab's far face, which DFT holds as they are. r²SCAN+rVV10 in our DFT code (PAW, 480 eV, dipole correction) relaxed up to 6 Å on each side of the interface, and the same atoms of each slab alone, for up to three pairs of endings. The values are those of the pair with the highest work of separation less the cost of its two cuts, which is the potential's less what the bare slabs gain in DFT.", "check_against_measurements": {"summary": "The works were compared with published values for 30 pairs. The 6 pairs of solid elements, whose values rest on estimated surface energies, were 0.27 J/m² off (root mean square), but the 24 of a metal on a carbide, nitride or boride, mostly measured as liquid drops and then raised by 28% (the median by which the solid metals' calculated surface energies exceed their liquids' measured surface tensions), were 1.3 J/m² too high on average, and their differences hardly beat predicting none (1.15 against 1.26 J/m²). The work functions of 41 faces, nearly all of elements, were 0.31 eV off, and 0.11 eV too low on average. Works between other compounds, and the distance, are unchecked. About a fifth of the library was added after this comparison: most of its magnets, ordered alloys and semimetals, every crystal of over 24 atoms, and those with Pr, Nd or a noble gas.", "properties": {"work of separation": {"bar": "missed, with an error in a change of 1.18 J/m², against a bar of 0.45 and 1.44 for predicting no change", "least_change_taken_as_resolved": "1.45 J/m²"}, "contact potential": {"bar": "missed, with an error in a change of 0.41 eV, against a bar of 0.30 and 0.82 for predicting no change", "least_change_taken_as_resolved": "0.45 eV"}}}, "warnings": ["Nothing tests how far the two crystals would react in time, or whether this interface could be grown. Other faces, endings or oxygen contents can give very different values."], "substrate": {"formula": "Ir", "space_group": "Fm-3m", "lattice_lengths_A": [3.833, 3.833, 3.833], "face": "(111)", "cells_in_the_ending": 1, "outer_planes_before_relaxing": "Ir, Ir at 2.2 Å", "bare_work_function_eV": 5.63}, "film": {"formula": "FePt", "space_group": "P4/mmm", "lattice_lengths_A": [2.727, 2.727, 3.709], "face": "(101)", "cells_in_the_ending": 1, "outer_planes_before_relaxing": "FePt, FePt at 2.2 Å", "on_the_relaxed_bare_face": "each element's outermost atom lies at a depth of 0.0 Å for Fe and 0.2 Å for Pt", "note": "The lattice lengths are the unstrained crystal's, and the bare levels the strained film's.", "bare_work_function_eV": 4.79}, "fit": "1 cell of FePt(101) on 2 of Ir(111), with [010] along [10-1], in 12.7 Å² and 24 atoms; the film is strained by +2.0% and −0.6% in the plane and −0.7% along its normal", "values": {"work_of_separation_J_per_m2": 4.95, "shortest_distance_across_A": 2.67, "contact_potential_eV": -0.84}, "standard_errors": {}, "definitions": {"work_of_separation_J_per_m2": "The energy to part the interface into two relaxed slabs, with the film still strained.", "shortest_distance_across_A": "The shortest distance between an atom of the substrate and one of the film.", "contact_potential_eV": "The film's work function less the substrate's, on the bare faces that join."}, "search": ["the learned potential PET-MAD, with D3's dispersion, relaxed 32 placings, and has a work of separation of 6.00 J/m² for this one", "FePt ends, before relaxing and in one cell of its face, in FePt, FePt at 2.2 Å", "FePt's (101) is (111) on the fcc-like axes that are often used for it", "the potential has no spin, and was given Cr in place of Fe", "in the search, ferromagnetic FePt kept its bulk's structure throughout"], "other_endings": [], "bonding": "shortest distance across 2.67 Å (Fe–Ir, the film's atom first); contacts within 1.17 times their covalent radii and 0.7 Å of both atoms' shortest: Fe–Ir 23.6 per nm² at 2.67–2.68 Å, Pt–Ir 23.6 per nm² at 2.73–2.74 Å", "structure": {"cell_A": [[2.71, 0.0, 0.0], [0.0, 4.694, 0.0], [0.0, 0.0, 38.4]], "symbols": "Ir Ir Ir Ir Ir Ir Ir Ir Ir Ir Ir Ir Fe Pt Fe Pt Fe Pt Fe Pt Fe Pt Fe Pt", "substrate_atoms": 12, "positions_from_the_learned_potential_A": [[1.36, 0.78, 7.15], [0.0, 1.56, 9.32], [0.0, 0.0, 11.52], [1.36, 0.79, 13.75], [0.0, 1.56, 15.98], [0.0, 0.03, 18.22], [0.0, 3.13, 7.15], [1.36, 3.91, 9.32], [1.36, 2.35, 11.52], [0.0, 3.13, 13.75], [1.36, 3.91, 15.93], [1.36, 2.32, 18.17], [1.36, 4.33, 31.25], [0.0, 1.98, 31.25], [1.36, 2.68, 29.07], [0.0, 0.34, 29.07], [1.36, 1.04, 26.88], [0.0, 3.38, 26.88], [1.36, 4.08, 24.7], [0.0, 1.74, 24.7], [1.36, 2.44, 22.52], [0.0, 0.09, 22.52], [1.36, 0.79, 20.34], [0.0, 3.13, 20.34]], "relaxed_positions_A": [[1.36, 0.78, 7.15], [0.0, 1.56, 9.32], [0.0, 0.0, 11.52], [1.36, 0.78, 13.73], [0.0, 1.57, 15.97], [0.0, 0.02, 18.17], [0.0, 3.13, 7.15], [1.36, 3.91, 9.32], [1.36, 2.35, 11.52], [0.0, 3.13, 13.74], [1.36, 3.92, 15.93], [1.36, 2.35, 18.15], [1.36, 4.31, 31.26], [0.0, 1.96, 31.26], [1.36, 2.66, 29.08], [0.0, 0.32, 29.08], [1.36, 1.02, 26.9], [0.0, 3.36, 26.9], [1.36, 4.06, 24.7], [0.0, 1.71, 24.73], [1.36, 2.47, 22.58], [0.0, 0.12, 22.52], [1.36, 0.8, 20.33], [0.0, 3.11, 20.39]], "largest_force_eV_per_A": 0.024}, "run_times": ["structure search with the learned potential PET-MAD and D3 (24 atoms): 60 s on 16 vCPUs (AMD EPYC).", "r²SCAN+rVV10 relaxation of a slab in our DFT code, 3 runs (12 to 24 atoms): 21 to 193 s each on 16 vCPUs (AMD EPYC, Intel Xeon).", "r²SCAN+rVV10 single point of a slab in our DFT code, 3 runs (12 to 24 atoms): 49 to 187 s each on 16 vCPUs (AMD EPYC, Intel Xeon)."]}